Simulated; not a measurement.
{"formula": "BaGa4", "space_group": "I4/mmm", "property": "Seebeck coefficient against doping and temperature", "of": {"carriers": "electrons"}, "method": {"name": "Boltzmann equation at a constant relaxation time, on HSE06's bands with spin–orbit coupling, as our own script fitted them to its levels and r²SCAN's", "program": "The DFT code and BoltzTraP2 26.3.1", "known_error": "In our tests on five undoped semimetals at 300 K, it had the wrong sign in two, and missed the measured coefficients by 8 to 79 μV/K, while it gave another, Fe₂VAl, a false gap of about 1 eV. In later tests with the DFT code on ScAs and WSi₂, whose bands overlap by over 1 eV, it had the right signs, and missed their small coefficients by up to 7 μV/K. Our only test on a doped crystal whose bands overlap by over 0.1 eV in r²SCAN was Cu₃SbSe₄, which is really a semiconductor, and there it missed measured coefficients by up to 370 μV/K."}, "notes": ["Each mass is that of one parabolic band with as many electrons and the same conductivity or Seebeck coefficient. Those are of the electrons alone, and count the undoped crystal's own among them.", "The values without an axis are for grains of all orientations side by side.", "While one sign of carrier conducts, the coefficient depends on how the relaxation time changes with energy, and not on its length. The second set of values has scattering in proportion to the density of states, which in doped crystals missed measurements by more, nearly always falling short, and sometimes had the wrong sign. Among undoped semimetals it had the measured sign in CoSi, NbP, NbAs, TaAs and ScAs, but on r²SCAN's bands not in Fe₂VAl.", "Doping only moves the Fermi level in the static crystal's bands, which is crude at 10²¹ per cm³. Phonon drag and polarons are left out, and whether the crystal can be so doped or so heated isn't calculated."], "caution": "Some of these results are doubtful; see the notes after them.", "values": {"seebeck_coefficient_microvolt_per_K": null}, "structure": {"cell": {"a": 4.574, "c": 10.685}, "sites": [["Ba", "2a", 0, 0, 0], ["Ga", "4d", 0, 0.5, 0.25], ["Ga", "4e", 0, 0, 0.378]], "relaxed_in": "r²SCAN", "starting_structure": "a measured one from the Crystallography Open Database"}, "ground_state": {"method": "r²SCAN", "program": "dft", "energy_above_hull_meV_per_atom": 0, "magnetic_order": "none"}, "notes_on_the_results": {"notes": ["The fit to HSE06's levels misses by more than our check allows. The interpolation misses further points by about 20 meV, which is more than our check allows. So the figures are only a guide, and aren't counted as this crystal's values.", "The bands are r²SCAN's, corrected by a fit to HSE06's own levels at 76 k-points. Near the edges the fit misses a point that is left out of it by about 31 meV, on average.", "The bands have an overlap of 1.40 eV, against an overlap of 1.41 eV in r²SCAN with spin–orbit coupling. A narrow gap or an overlap can change much with the method, and these results with it.", "Within 0.3 eV of their bottom, the conduction bands have minima at a point near k = (0.13, 0.12, 0.01) (4 valleys) and at a point near k = (0.25, 0, 0.15) (8 valleys, 0.30 eV higher). Here k is in the reciprocal axes of the conventional cell. Valleys with a barrier of under 15 meV between them count as one.", "BoltzTraP2 interpolated the bands from 765 k-points that symmetry leaves distinct, and misses further points in and around the overlap by about 20 meV.", "If the real crystal has a gap, even HSE06 may leave it too narrow or closed, since the structure was relaxed without one, which can move the bonds that set it.", "The undoped crystal's own electrons and holes change the coefficient by 10 μV/K or more up to 10²¹ per cm³ at 300 K, up to 10²¹ at 600 K and up to 10²¹ at 900 K, and the second set's often at heavier doping and lower temperature too. Those values hang on the overlap, and on giving electrons and holes the same relaxation time.", "The undoped values hang on the overlap, and the coefficient above all on the assumption that electrons and holes have the same relaxation time.", "The highest power factor is sought among the dopings of 10¹⁷ to 10²¹ per cm³ that give the coefficient the carriers' own sign, and leave the Fermi level within 0.5 eV of the overlap. At 300, 600 and 900 K its coefficient is under 100 μV/K in size, so the carriers' own conduction of heat would leave a poor thermoelectric."]}, "run_times": {"this_property": ["r²SCAN+SOC single point with band energies, 11 runs (5 atoms, 512 k-points): from 8 s (bands at 4 k-points) to 18 s (bands at 135 k-points) on 16 vCPUs (AMD EPYC), summing to 2.6 min.", "Gaussian-process model of a hybrid's correction to the bands, 5 runs: 1 to 2 s each on 4 vCPUs (AMD EPYC), summing to 8 s.", "HSE06+SOC single point with band energies, 4 runs (5 atoms, 75 k-points, light settings): from 4.7 min (bands at 15 k-points) to 6.1 min (bands at 19 k-points) on 16 vCPUs (AMD EPYC), summing to 21 min.", "BoltzTraP2, band interpolation and Boltzmann transport (5 atoms, 7 bands, 765 irreducible k-points): 34 s on 4 vCPUs (AMD EPYC).", "BoltzTraP2, band interpolation and search for valleys (5 atoms, 7 bands, 765 irreducible k-points): 30 s on 4 vCPUs (AMD EPYC).", "Together these used 6.5 vCPU-hours."]}}